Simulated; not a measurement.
{"material": "amorphous Ga₆₅Zn₃₅ oxide", "nominal_atomic_percent": {"Ga": 27.96, "O": 56.99, "Zn": 15.05}, "how_its_cells_were_made": "The learned potential PET-MAD-S 1.6 cooled 6 melts of about 100 atoms (starting temperature 2700 to 3100 K) at 60 to 68 K/ps, with its pressure corrected to DFT's, to 45% of their starting temperature, and then to 300 K in a few ps. VASP, in r²SCAN+rVV10 without spin, then relaxed each glass's atoms and volume at 0 K. Springs kept the hot anions from pairing. So fast a quench leaves more disorder than a real glass has, and the composition may really crystallise or unmix.", "cell": "Number 3 of 6. One cell's values scatter about the glass's.", "atoms_in_the_cell": {"Ga": 28, "O": 57, "Zn": 15}, "structure": {"method": "A learned potential's quench, last relaxed in r²SCAN+rVV10 by our DFT code.", "cubic_cell_side_angstrom": 10.711, "positions_angstrom": {"Ga": [[10.15, 0.59, 10.22], [9.74, 1.32, 4.36], [10.2, 3.96, 8.21], [3.89, 7.26, 6.96], [5.31, 5.13, 0.41], [8.16, 9.51, 3.18], [0.74, 8.25, 6.06], [4.22, 2.23, 1.53], [5.37, 10.19, 3.2], [6.26, 7.84, 1.76], [0.15, 5.3, 0.54], [2.89, 5.2, 1.79], [7.05, 4.52, 8.48], [7.12, 1.88, 2.87], [2.39, 0.82, 3.92], [3.55, 10.46, 6.64], [4.07, 0.07, 9.99], [2.36, 3.34, 6.38], [3.44, 7.8, 10.18], [5.05, 1.74, 5.3], [6.53, 0.45, 8.04], [0.72, 0.92, 6.89], [2.34, 6.03, 4.91], [5.43, 4.66, 5.38], [7.39, 9.8, 10.71], [6.39, 8.79, 5.94], [9.08, 10.16, 7.23], [0.47, 10.14, 2.39]], "O": [[9.85, 5.24, 6.91], [6.57, 4.05, 6.79], [6.45, 4.97, 3.94], [2.93, 4.25, 7.92], [8.04, 1.07, 7.28], [1.51, 4.43, 5.16], [9.08, 5.04, 0.7], [5.61, 4.18, 9.61], [0.54, 6.94, 1.32], [7.68, 7.7, 2.97], [0.51, 1.14, 3.26], [6.66, 2.15, 4.64], [0.65, 2.7, 7.43], [6.63, 6.04, 1.21], [7.09, 7.13, 6.1], [8.36, 0.57, 10.26], [7.19, 9.37, 7.6], [10.52, 2.25, 0.17], [4.37, 4.05, 1.61], [0.98, 7.32, 4.53], [3.81, 1.86, 10.48], [2.99, 6.3, 3.19], [4.14, 0.27, 4.55], [4.83, 8.49, 2.79], [5.88, 0.06, 9.67], [2.09, 9.8, 3.19], [6.76, 9.87, 4.52], [1.72, 9.75, 6.55], [1.37, 4.29, 1.48], [10.62, 10.71, 8.45], [7.47, 3.11, 1.63], [9.31, 5.61, 3.7], [2.72, 1.95, 2.5], [8.85, 8.44, 10.43], [10.1, 0.2, 5.78], [4.55, 8.87, 6.31], [0.45, 10.14, 0.56], [4.47, 7.34, 8.67], [8.54, 3.49, 8.92], [4.16, 6.02, 5.67], [5.07, 0.92, 6.97], [3.7, 6.19, 0.38], [8.54, 0.71, 3.13], [9.37, 2.93, 5.02], [4.11, 3.3, 5.43], [7.58, 6.27, 8.77], [9.95, 9.07, 3.17], [2.04, 6.98, 6.82], [9.81, 8.42, 6.92], [1.66, 7.77, 9.47], [2.22, 1.44, 5.8], [6.2, 8.29, 10.63], [5.45, 1.16, 2.35], [6.91, 9.83, 1.82], [3.49, 9.4, 0.3], [3.05, 10.67, 8.46], [0.43, 5.02, 9.44]], "Zn": [[7.62, 6.42, 4.41], [1.73, 5.88, 8.4], [10.26, 4.64, 5.07], [0.03, 8.26, 0.01], [2.95, 8.18, 2.87], [7.9, 4.84, 2.43], [8.21, 6.63, 10.67], [3.89, 3.27, 9.16], [6.38, 7.81, 8.78], [8.74, 6.77, 7.2], [8.67, 3.0, 0.14], [10.32, 7.11, 3.05], [1.04, 2.38, 1.62], [7.85, 2.7, 6.14], [1.53, 9.47, 8.63]]}}, "density": {"method": "The volume that VASP's r²SCAN+rVV10 gave after the learned potential's quench.", "known_error": "It was 4% from the measured density (root mean square) in 45 oxide glasses and dense films.", "g_per_cm3": 5.2}, "thermal_conductivity": {"method": "Calculated by the harmonic theory of Allen and Feldman, in r²SCAN+rVV10 without spin, by our plane-wave PAW DFT code. That relaxed the cell's atoms again at its volume, to 0.003 eV/Å, and found its force constants by perturbation theory, at 500 eV and Γ. They were interpolated to 4×4×4 wavevectors, with the long-ranged forces of the Born charges. A mode's diffusivity sums its couplings to the others by the heat flux, and we gave that sum's delta function a Gaussian's standard deviation of 1 meV, which is four spacings of the lower half of the modes. The modes have Bose–Einstein statistics, and the structure is frozen at every temperature. Anharmonicity, the long free paths of sound waves, any electrons' heat and a film's interfaces are left out.", "known_error": "It usually reads low, and it failed its check on films. For about 55 bulk oxide glasses at room temperature, it gave a median 0.8 of the measured value, and 0.65 to 1.1 for eight in ten. About a quarter of those were measured as diffusivities, which we multiplied by our own heat capacities. For 19 oxide and nitride films the median was 0.8 too, but that range was 0.5 to 1.6, and it predicted the changes between one laboratory's films no better than assuming none. In–Zn and In–Ga–Zn oxides read 0.45 to 0.75, and no oxide of Hf or Zr could be checked. Other temperatures are nearly unchecked, and the cold values can be much lower still, as Si₃N₄'s was at 100 K.", "at_300_k_w_per_m_k": 0.813, "along_x_y_and_z_at_300_k_w_per_m_k": [0.816, 0.865, 0.759], "by_temperature_w_per_m_k": {"100 K": 0.484, "150 K": 0.622, "200 K": 0.71, "250 K": 0.771, "300 K": 0.813, "400 K": 0.866, "500 K": 0.895, "600 K": 0.912}}, "dielectric_response": {"method": "Perturbation theory in r²SCAN+rVV10 by our DFT code, on a shifted 2×2×2 mesh, with the ions' part from the harmonic modes at Γ. One soft mode can dominate that part in a cell.", "known_error": "These weren't themselves checked against measurements. In 356 oxide cells both constants were a median 2% above those of a method in VASP, whose static constant erred by about 25% against measured oxides. That one was 1.6 to 1.8 times too high for five of nine films with much La or Zr, and only 0.4 to 0.6 of the four highest measured constants, those of Nb₂O₅, SrTa₂O₆, LaLuO₃ and a bismuth borate.", "electronic_dielectric_constant": 3.69, "static_dielectric_constant": 12.2, "mean_born_charges_e": {"Ga": 2.88, "O": -1.97, "Zn": 2.1}}, "run_times": ["r²SCAN+rVV10 relaxation, perturbation theory with a field and Allen–Feldman sums in our DFT code (100 atoms): 621 s on 16 vCPUs (AMD EPYC)."]}